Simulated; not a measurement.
{"formula": "Sr2Pb2EuCu3O8", "space_group": "P4/mmm", "property": "lattice thermal conductivity", "of": {"temperature_K": 300}, "method": {"name": "harmonic phonons by finite displacements in r²SCAN", "program": "Our DFT code for the forces and phonopy 4.13 for the interpolation, with our own scripts for the force constants and sums", "known_error": "In our tests of r²SCAN, 11 of 136 crystals with a measured structure had an imaginary mode, and in 7 crystals whose lowest mode was at 20i to 73i cm⁻¹, VASP's lay within 9 cm⁻¹ of it."}, "notes": ["Its magnetic state has less symmetry than its space group, as has any distortion that comes with it, which can split modes, and where it makes two kinds of one named point, the softer is listed.", "r²SCAN can invent an imaginary mode in a magnetic metal: in our test it gave a stable ferromagnet (hcp Co) a large one, in two programs.", "The k-points can move a metal's low modes far: in our tests a denser mesh raised one by half in one metal, and made a large imaginary one real in another.", "The vibrations are calculated without spin–orbit coupling, which can shift them with such heavy atoms.", "The remaining notes are on the crystal's structure and ground state.", "r²SCAN puts Eu's filled 4f levels too high, which narrows the gap of a compound of divalent Eu or closes it, and its volume can be 5% too small. It also binds trivalent Eu too weakly, by about 0.6 eV for each Eu atom beyond its usual error, in our test against measurement. r²SCAN binds monovalent Cu in oxides too weakly against divalent Cu and the metal, by about 0.1 eV for each Cu atom in our test against measurement. So it makes Cu₂O unstable against CuO and Cu, though the real one is stable.", "Beside the open 4f shell of trivalent Ce, Eu or Yb, the gap in r²SCAN usually opens at the 4f levels, and was 4 to 8 times too narrow in our tests on five oxides.", "r²SCAN can choose the wrong magnetic order, or give one to a crystal that really has none."], "caution": "Some of these results are doubtful; see the notes after them.", "structure": {"cell": {"a": 3.817, "c": 15.843}, "sites": [["Sr", "2g", 0, 0, 0.2215], ["Pb", "2h", 0.5, 0.5, 0.3875], ["Eu", "1a", 0, 0, 0], ["Cu", "1b", 0, 0, 0.5], ["Cu", "2h", 0.5, 0.5, 0.1065], ["O", "2g", 0, 0, 0.3838], ["O", "2h", 0.5, 0.5, 0.2516], ["O", "4i", 0, 0.5, 0.0957]], "relaxed_in": "r²SCAN", "starting_structure": "a calculated one from the Materials Project"}, "values": {"conductivity_W_per_m_K": null}, "ground_state": {"method": "r²SCAN", "program": "our DFT code", "energy_above_hull_meV_per_atom": 7, "magnetic_order": "antiferromagnetic"}, "notes_on_the_results": {"notes": ["No conductivity was calculated, since the Boltzmann equation needs every phonon to be real.", "With so small a gap the electrons are smeared by 0.15 eV, as a metal's are, which can put some of them across it.", "There are imaginary modes at 4 of the 6 wavevectors that were calculated. The lowest calculated mode is 159i cm⁻¹ at M. It has 90% of its kinetic energy on O, and moves the atoms mostly perpendicular to c. O moves furthest. So the crystal, as calculated, would distort at 0 K, unless zero-point motion prevents it. Heat can make such a structure stable, which harmonic phonons can't show.", "The remaining notes are on the crystal's structure and ground state.", "Its Eu has a moment of about 6 μB, which marks it as trivalent, or nearly so. The real trivalent ion has no moment in its ground state, since its orbital moment, which is left out here, cancels its spin. r²SCAN also puts its one empty majority-spin 4f level at or just above the Fermi level, which closes any real gap or makes it far too narrow.", "The ground state's band edges weren't searched for again with spin–orbit coupling, so its gap with that may be too wide."]}, "run_times": {"this_property": ["Our DFT code, r²SCAN single point, 70 runs (spin-polarised): from 82 s (32 atoms, 128 k-points) to 7.0 min (64 atoms, 64 k-points) on 16 vCPUs (AMD EPYC), summing to 4.9 h.", "phonopy, phonon spectrum and thermal properties from given force constants (16 atoms): 2 s on 4 vCPUs (AMD EPYC).", "phonopy, phonon density of states from given force constants (16 atoms): 1 s on 4 vCPUs (AMD EPYC).", "Together these used 78 vCPU-hours."]}}